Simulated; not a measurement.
{"material": "A free film of anatase (I4₁/amd) TiO2 with (101) faces, 4 layers of cations thick, in a 2×1 cell, at its crystal's own lattice, with 2 × (O replaced by 2 F) on each face of the cell", "series": ["A free film of anatase (I4₁/amd) TiO2 with (101) faces, 4 layers of cations thick, in a 2×1 cell, at its crystal's own lattice, with both faces ended alike. What changes is the ending.", "A free film of anatase (I4₁/amd) TiO2 with (101) faces, 4 layers of cations thick, in a 2×1 cell, at its crystal's own lattice, with n × (O replaced by 2 F) on each face of the cell. What changes is the number n."], "method": "Plane-wave PAW DFT in VASP 6.6.1, with static nuclei and a 600 eV cutoff, on a neutral periodic film of Ti16O28F8 with 14 Å of vacuum and a dipole correction. It was cut from the crystal's r²SCAN+rVV10 structure (indexed on a cell of 3.775, 3.775 and 9.530 Å at 90.0°, 90.0° and 90.0°), with a face of 7.549 × 5.462 Å at 69.8°. Energies are on a 1×3 k-mesh that is shifted off Γ. Levels are on a 2×2 one with Γ, which can miss a band's edge, and so are HSE06's energies, as differences from r²SCAN+rVV10's. One-shot HSE06 is HSE06's energy and levels on r²SCAN+rVV10's orbitals, without self-consistency. There is no vibrational energy, substrate or electrode. The learned potential PET-MAD, with an electrostatic term of ours, relaxed 692 arrangements of a face on 2 cuts of the crystal, with the inside held, and then 54 whole films. With its steps, r²SCAN+rVV10 relaxed 1 structure. No larger cell was searched, and no other phase unless the film fell into it. Its cations were cut only as they can be in the face's smallest cell. Every atom was free, with no symmetry. The other functionals' values are single points on that structure and on its crystal's. By our own marks, a film keeps its phase if at most a twentieth of its middle layers' bonds break, as few are new, and as vectors they lie within 0.35 Å of the crystal's on average. A bond that moves by over 1.2 Å counts as broken.", "known_errors": ["We have no measured energy for this sort of ending.", "The crystals' ionisation energies in HSE06, one-shot or self-consistent, against 9 from photoemission on oxides and GaN: 7% off on average (our mark is 10%), and 3 are too large in size; the changes between them are 71% off (mark 50%), and 24 of 27 go the right way. This missed our marks.", "A search with twice the effort, from another seed, found a lower form, by over 0.02 J/m², in 3 of 34 films with an ending or moved ions that keep their phase. The largest gain was 0.09 J/m², or 8% of their mean surface energy.", "The records give the forms so found, but a film with no such start may have missed as much.", "In PBEsol, Quantum ESPRESSO's energies for each area differ from VASP's by 1.1% on average, in 82 of our bare films.", "On average over the 83 of our bare TiO2 films that had both, one-shot HSE06 differs from self-consistent HSE06 by 1.2% in the energy for each area, -0.04 eV (-0.4%) in the ionisation energy and +0.40 eV (+10.1%) in the gap.", "All these functionals put the anatase, brookite and α-PbO₂-type crystals under rutile, but calorimetry has the first two 27 and 7 meV per cation over it (Ranade et al., 2002), so comparisons of TiO2's phases are biased against rutile."], "thickness_at_the_crystal's_density_nm": 1.4, "r²SCAN+rVV10_phase": "Of the 60 bonds that its middle has as cut, it has broken 0, and it has made 0 new. As vectors they lie 0.07 Å from the crystal's. The coordination there is 5.9. So it keeps its phase.", "energies": {"about": "The film's energy over that of its crystal and the gases, for the area of its two faces, so it's their mean. The cell takes up 8 HF and gives off 4 H2O, as free molecules at 0 K.", "surface_energy_J_per_m2": {"r²SCAN+rVV10": -0.466, "r²SCAN": -0.594, "PBEsol": -0.521, "LDA": -0.505, "one-shot HSE06": -0.536}, "the_compound's_usual_phase": "rutile (P4₂/mnm)", "the_film's_energy_over_that_phase's_crystal_and_the_gases_meV_per_cation": {"r²SCAN+rVV10": -145.1, "r²SCAN": -221.9, "PBEsol": -220.8, "LDA": -188.2, "one-shot HSE06": -252.4}, "its_own_crystal's_part_of_that_meV_per_cation": {"r²SCAN+rVV10": -4.3, "r²SCAN": -42.5, "PBEsol": -63.4, "LDA": -35.8, "one-shot HSE06": -90.5}, "coverage": "5.17 × (O replaced by 2 F) per nm²", "energy_of_the_change_from_the_bare_film_eV": {"for": "each (O replaced by 2 F)", "r²SCAN+rVV10": -1.582, "r²SCAN": -1.522, "PBEsol": -1.335, "LDA": -1.554, "one-shot HSE06": -1.343, "methods_agree_on_the_sign": "yes"}}, "r²SCAN+rVV10_stress": {"about": "The film's stress beyond its crystal's, as the mean of its two faces. It's positive where a face would shrink, and x is along the cell's first axis.", "surface_stress_N_per_m": {"xx": 0.69, "yy": 1.02, "xy": 0.0}}, "levels_eV": {"the_top's_vacuum_over_the_bottom's": {"r²SCAN+rVV10": 0.0, "r²SCAN": 0.0, "PBEsol": 0.0, "LDA": 0.0}, "about_the_edges": "Against the vacuum beside each face. The film's own edges are its last filled and first empty levels, wherever in the film they lie. The crystal's edges are those of the bulk, placed by the mean potential at the middle layers' cations, so they leave out surface states and confinement.", "the_film's_own_edges": {"r²SCAN+rVV10": {"top": {"ionisation_energy": 9.6, "electron_affinity": 6.76}, "bottom": {"ionisation_energy": 9.6, "electron_affinity": 6.76}, "gap": 2.85}, "one-shot HSE06": {"top": {"ionisation_energy": 10.3, "electron_affinity": 5.93}, "bottom": {"ionisation_energy": 10.3, "electron_affinity": 5.93}, "gap": 4.37}}, "the_crystal's_edges": {"r²SCAN+rVV10": {"top": {"ionisation_energy": 9.54, "electron_affinity": 6.99}, "bottom": {"ionisation_energy": 9.54, "electron_affinity": 6.99}, "gap": 2.54}, "one-shot HSE06": {"top": {"ionisation_energy": 10.24, "electron_affinity": 6.18}, "bottom": {"ionisation_energy": 10.24, "electron_affinity": 6.18}, "gap": 4.06}}, "change_in_the_crystal's_ionisation_energy_from_the_bare_film_as_the_faces'_mean": {"r²SCAN+rVV10": 1.8, "one-shot HSE06": 1.8, "methods_agree_on_the_sign": "yes"}}, "r²SCAN+rVV10_structure": {"about": "Coordinations are Hoppe's effective ones, with their weighted bond lengths. An anion's charge is Bader's, with its hydrogens'. A face's anions are those down to 1.2 Å under its outer layer of cations.", "space_group_within_0.05_A": "C2/m", "its_cut_leaves_two_like_faces": true, "the_crystal": {"coordination": 6.0, "bond_A": 1.945, "bader_charge_e": 2.36, "anions": ["8 O on 3 cations at 1.95 Å, -1.18 e"]}, "layers_of_cations_from_the_top": {"coordination": [5.7, 5.9, 5.9, 5.7], "bond_A": [1.922, 1.945, 1.945, 1.922], "bader_charge_e": [2.39, 2.36, 2.36, 2.39]}, "spacings_between_them_A": [3.535, 3.524, 3.535], "their_changes_from_the_crystal's_percent": [0.7, 0.4, 0.7], "each_face's_anions_and_any_foreign_ones_inside": {"top": ["2 F on 1 cation at 1.74 Å, -0.56 e", "2 F on 2 cations at 1.99 Å, -0.70 e", "6 O on 3 cations at 1.95 Å, -1.17 e"], "bottom": ["2 F on 1 cation at 1.74 Å, -0.56 e", "2 F on 2 cations at 1.99 Å, -0.70 e", "6 O on 3 cations at 1.95 Å, -1.17 e"]}, "cell_A": [[7.549, 0.0, 0.0], [1.887, 5.125, 0.0], [0.0, 0.0, 29.1]], "fractional_positions": {"F": "0.6380 0.4445 0.7587; 0.1380 0.4445 0.7587; 0.5246 0.8979 0.7202; 0.0246 0.8979 0.7202; 0.8627 0.5500 0.2797; 0.3627 0.5500 0.2797; 0.7491 0.0035 0.2413; 0.2491 0.0035 0.2413", "Ti": "0.6175 0.5260 0.7005; 0.1175 0.5260 0.7005; 0.4711 0.1116 0.6636; 0.9711 0.1116 0.6636; 0.5491 0.8012 0.5776; 0.0491 0.8012 0.5776; 0.9049 0.3782 0.5435; 0.4049 0.3782 0.5435; 0.9823 0.0696 0.4565; 0.4823 0.0696 0.4565; 0.8381 0.6466 0.4224; 0.3381 0.6466 0.4224; 0.9160 0.3363 0.3364; 0.4160 0.3363 0.3364; 0.2696 0.9219 0.2995; 0.7697 0.9218 0.2995", "O": "0.8817 0.4693 0.6905; 0.3817 0.4693 0.6905; 0.7045 0.1781 0.6719; 0.2045 0.1781 0.6719; 0.5615 0.7508 0.6415; 0.0616 0.7508 0.6415; 0.9566 0.1702 0.6006; 0.4566 0.1702 0.6006; 0.8160 0.7336 0.5704; 0.3160 0.7336 0.5704; 0.1376 0.4473 0.5504; 0.6376 0.4473 0.5504; 0.9960 0.0143 0.5206; 0.4960 0.0143 0.5206; 0.8911 0.4336 0.4794; 0.3911 0.4336 0.4794; 0.7496 0.0005 0.4496; 0.2496 0.0005 0.4496; 0.5712 0.7143 0.4296; 0.0712 0.7143 0.4296; 0.9305 0.2777 0.3994; 0.4305 0.2777 0.3994; 0.8255 0.6971 0.3585; 0.3256 0.6971 0.3585; 0.1826 0.2698 0.3281; 0.6826 0.2698 0.3281; 0.0054 0.9786 0.3095; 0.5054 0.9786 0.3095"}}, "run_times": ["a crystal's r²SCAN+rVV10 relaxation in VASP, with steps from PET-MAD, 2 runs (6 atoms): 218 to 370 s each on 8 vCPUs (AMD EPYC, Intel Xeon).", "a search of the faces with the learned potential PET-MAD, 7 runs (24 to 52 atoms): 86 to 343 s each on 16 vCPUs (AMD EPYC).", "a film's r²SCAN+rVV10 relaxation in VASP, with steps from PET-MAD, 2 runs (24 to 52 atoms): 481 to 969 s each on 16 vCPUs (Intel Xeon).", "relaxations with the learned potential PET-MAD, 3 runs (24 to 52 atoms): 19 to 44 s each on 8 vCPUs (AMD EPYC).", "a film's single points in VASP, in r²SCAN+rVV10, r²SCAN, PBEsol and the LDA, with Bader's charges by critic2, 2 runs (24 to 52 atoms): 494 to 1,745 s each on 16 vCPUs (Intel Xeon).", "a film's one-shot HSE06 single point in VASP, after one in r²SCAN+rVV10, 2 runs (24 to 52 atoms): 247 to 1,810 s each on 16 vCPUs (AMD EPYC, Intel Xeon).", "a crystal's single points in VASP, in r²SCAN+rVV10, r²SCAN, PBEsol and the LDA, with Bader's charges by critic2, 4 runs (6 to 12 atoms): 102 to 302 s each on 8 vCPUs (AMD EPYC, Intel Xeon).", "a crystal's one-shot HSE06 single point in VASP, after one in r²SCAN+rVV10, 4 runs (6 to 12 atoms): 72 to 351 s each on 8 vCPUs (AMD EPYC, Intel Xeon).", "a film's HSE06 single point in VASP, after one in r²SCAN+rVV10 (24 atoms): 4,934 s on 16 vCPUs (AMD EPYC).", "a crystal's HSE06 single point in VASP, after one in r²SCAN+rVV10 (6 atoms): 1,306 s on 16 vCPUs (AMD EPYC).", "a molecule's r²SCAN+rVV10 relaxation in VASP, and its single points in the other functionals, 2 runs (2 to 3 atoms): 457 to 496 s each on 16 vCPUs (AMD EPYC)."]}